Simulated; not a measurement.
{"formula": "Sc2GaSn", "space_group": "P2_1/m", "property": "Mössbauer parameters", "of": {"nucleus": "119Sn"}, "method": {"name": "r²SCAN", "program": "dft", "known_error": "In our tests its isomer shifts missed 27 measured ones by 0.12 mm/s on average, and its splittings were typically a quarter off, and too large for tin(II)."}, "notes": ["The parameters are for atoms at rest. Velocities are for the γ ray of 23.87 keV. The splitting has the sign of eQVzz, for the excited level's tabulated quadrupole moment Q of −132 mb (Stone, IAEA, INDC(NDS)-0833, 2021).", "The isomer shift is against CaSnO₃ or SnO₂, from the density at the nucleus by a straight line that is fitted to the measured shifts of 27 sites. How well it ranks similar crystals hasn't been tested.", "Spin–orbit coupling is left out, which can move the gradients at and beside Sn. In our tests it moved some heavy elements' by next to nothing, and Bi's in Bi₂Se₃ by over half."], "values": {"sites": {"Sn": {"isomer_shift_mm_per_s": 1.81, "quadrupole_splitting_mm_per_s": 0.71, "Vzz_1e21_V_per_m2": -8.11, "asymmetry": 0.55, "Vzz_axis": "at 90° to its shortest bond (to Ga)"}}}, "structure": {"cell": {"a": 5.655, "b": 3.965, "c": 8.173, "beta": 107.72}, "sites": [["Sc", "2e", 0.1874, 0.25, 0.4268], ["Sc", "2e", 0.7212, 0.25, 0.94], ["Ga", "2e", 0.114, 0.25, 0.7935], ["Sn", "2e", 0.6127, 0.25, 0.2909]], "relaxed_in": "r²SCAN", "starting_structure": "a calculated one from the Alexandria database"}, "ground_state": {"method": "r²SCAN", "program": "dft", "energy_above_hull_meV_per_atom": 26, "magnetic_order": "none"}, "notes_on_the_results": {"notes": ["By Löwdin's projections, Sn's valence shell holds 1.33 s and 3.20 p electrons, of which the p orbital along the axis of Vzz holds 1.17 electrons, and the two across it 1.01 each on average. These counts move charge from anions to cations, so they compare only between sites with like neighbours, and to about 0.03 electron. In our tests an imbalance of under 0.2 electron followed the gradient poorly. In a few test crystals an s electron was worth about +3.6 mm/s of shift, and a p electron −0.4."]}, "run_times": {"this_property": ["r²SCAN single point with electric field gradients, 2 runs (8 atoms): 20 s (1,056 k-points) and 32 s (2,288 k-points) on 16 vCPUs (AMD EPYC).", "r²SCAN single point (8 atoms, 540 k-points): 13 s on 16 vCPUs (AMD EPYC).", "Together these used 17 vCPU-minutes."]}}